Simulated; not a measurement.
{"formula": "ZnSc2S4", "space_group": "Fd-3m", "property": "point defect", "of": {"defect": "S vacancy"}, "method": {"name": "r²SCAN supercell at one k-point, searched from several starting structures in PBEsol, corrected for its size, and set against HSE06's band edges", "program": "VASP 6.6.1, with our DFT code for the band edges and the permittivity, and pydefect 0.10.1 for the correction", "known_error": "Seven anion vacancies' levels were 0.6 eV from measured ones on average; formation energies were 0.5 eV off for Schottky and Frenkel pairs, nearly all in halides, and a like calculation of neutral oxygen vacancies was 0.8 eV off."}, "notes": ["Charges from +2 to 0 were calculated, in a supercell of 56 atoms whose images lie 10.5 Å apart. There, at one mean-value k-point, away from Γ, VASP relaxed six defect structures with PBEsol, and then, with r²SCAN, the best at each charge that the defect held. A relaxation stops, often at its first step in the second functional, once it is predicted to gain under 4 meV more in the first or 8 meV in the second, and that gain is counted. One that runs out of steps may have up to 50 meV left. The size correction (after Kumagai and Oba) uses a static permittivity of 15.4.", "Only the nearest neighbours are listed, so longer bonds may be left out."], "caution": "Some of these results are doubtful; see the notes after them.", "structure": {"origin_choice": 2, "cell": {"a": 10.491}, "sites": [["Zn", "8a", 0.125, 0.125, 0.125], ["Sc", "16d", 0.5, 0.5, 0.5], ["S", "32e", 0.2545, 0.2545, 0.2545]], "relaxed_in": "r²SCAN", "starting_structure": "a calculated one from the Materials Project"}, "values": {"host_band_gap_eV": 1.57, "stable_charges": [2, 1, 0], "further_charges_may_be_stable": true, "transition_levels": [{"charges": "+2/+1", "above_valence_band_eV": 1.5, "below_conduction_band_eV": 0.07, "kind": "shallow donor"}, {"charges": "+1/0", "above_valence_band_eV": 1.55, "below_conduction_band_eV": 0.02, "kind": "shallow donor"}], "formation_energy_with_fermi_level_at_valence_band_top_eV": {"+2": -1.29, "+1": 0.21, "0": 1.76}, "formation_energy_with_fermi_level_in_mid_gap_eV": 0.28, "growth_for_these_energies": {"favours_the_defect": "most", "chemical_potentials_from_elements_at_0_K_eV": {"S": -1.92}, "in_equilibrium_with": ["solid Sc₂S₃ from the Materials Project", "solid Sc₃S₄ (structure by analogy)"]}, "opposite_growth": {"chemical_potentials_from_elements_at_0_K_eV": {"S": 0.0}, "in_equilibrium_with": ["elemental S"], "adds_to_formation_energy_eV": 1.92}}, "ground_state": {"method": "r²SCAN", "program": "our DFT code", "energy_above_hull_meV_per_atom": 3, "magnetic_order": "none"}, "notes_on_the_results": {"notes": ["Aligned by the mean electrostatic potential, HSE06's valence-band top lies 0.35 eV below r²SCAN's, and its conduction-band bottom 0.28 eV above r²SCAN's, whose gap is 0.94 eV with the supercell's settings. Unless it is said below, a deep level stays put while those edges move, so its depth changes by that edge's shift.", "The level (+2/+1) is shallow: no deeper state of its electron was found by a search that began in PBEsol, and a hydrogen-like model with a calculated band mass of 0.32 free-electron masses binds it by roughly 0.073 eV. The level (+1/0) is shallow: no deeper state of its electron was found by a search that began in PBEsol, and a hydrogen-like model with a calculated band mass of 0.32 free-electron masses binds it by roughly 0.018 eV.", "At a charge of +2, its nearest Zn (at first 2.35 Å away) moves about 0.8 Å outwards, and its 3 nearest Sc (at first 2.58 Å away) move about 0.3 Å outwards.", "At a charge of 0 it or the atoms near it can rearrange, but the best such structure that was found misses being stable by 0.45 eV where it comes nearest: one Zn atom nearby moves 1.2 Å towards the site, and then has 3 S at 2.89 to 3.04 Å and 2 Sc at 3.43 Å.", "These energies put the crystal 3 meV per atom above its competing phases of other formulas, which is within the functional's error, so it is taken as level with them, which narrows the chemical potentials' range or fixes them.", "No run was made at a negative charge, since the search stops where PBEsol shows no level of the defect's own for more electrons, so such a state isn't ruled out.", "With the Fermi level less than 0.64 eV above the valence-band top its energy is below zero, so it would form until it had pushed the Fermi level back.", "The remaining notes are on the crystal's structure and ground state.", "Learned potentials relaxed some other structures of this formula and put them higher, and DFT didn't calculate them, so one may still be lower.", "At its size, the gap in r²SCAN is typically 20 to 40% too narrow, by our tests, and can be under half the real one."]}, "run_times": {"this_property": ["Our DFT code, r²SCAN single point (14 atoms, 3×3×3 k-mesh): 7 s on 4 vCPUs (AMD EPYC).", "Our DFT code, HSE06 single point (14 atoms, 4×4×4 k-mesh): 33 s on 16 vCPUs (AMD EPYC).", "Our DFT code, r²SCAN single point with band energies (14 atoms, 4×4×4 k-mesh, bands at 4 k-points): 10 s on 4 vCPUs (AMD EPYC).", "Our DFT code, r²SCAN DFPT Γ-point phonons, permittivity and Born charges with their ground state (14 atoms, 5×5×5 k-mesh, further k-points of its own for the field's response): 49 s on 16 vCPUs (AMD EPYC).", "pydefect, finite-size charge corrections, 5 runs: 2 to 3 s each on 4 vCPUs (AMD EPYC), summing to 12 s.", "Its runs, timed or not, include those on the perfect crystal, and any on an element, but not those behind its hull of competing phases."]}}